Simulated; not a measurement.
{"formula": "Fe3RhPd4", "space_group": "Pmma", "property": "orbital make-up of the electronic states", "method": {"name": "r²SCAN, with Löwdin's projections of the states", "program": "our DFT code", "known_error": "In our tests on 61 crystals, our DFT code and VASP agreed within 0.05 eV on a centre and 1 point on a share nine times in ten, but another choice of orbitals often changes a share by 10 to 60% of itself, and typically moves a centre by 0.1 eV, or by 0.3 for an early metal's d and 0.7 for a metal's p."}, "notes": ["Our DFT code projects the states on free atoms' orbitals, made orthogonal by Löwdin's method, and our own script averages over energy, so counts and shares are approximate.", "A shell's centre is the mean energy of the middle 80% of its filled states, over all its element's atoms, and its marks are the means around their 10% and 90% points. Its count includes its share of the bonds, so a formally empty shell has one too.", "Energies are from the Fermi level, and states are counted down to −12 eV. A shell may have gaps between its marks, so its centre is a mean and needn't be a level. Weight in a distant band can pull a mark far out, and the centre too.", "Densities of states are of both spins, and are converged to about 5%, except beside narrow peaks and in dips. Those at the Fermi level are averaged over about 0.1 eV, so beside a steep edge they take in its tail.", "The rest of the states lies in shells that aren't named, such as most elements' outer s, or in no orbital, as between the atoms. Most metals' empty p shells aren't projected on, so their neighbours' counts and shares take in part of that weight.", "The remaining notes are on the crystal's structure and ground state.", "r²SCAN puts the magnetic metals Cr, Fe and Co too low in energy beside many of their compounds, so one that has been made can seem unstable, most of all where that element is among its competing phases.", "r²SCAN can give a metal moments that are too large, or that the real one lacks, and can choose the wrong order."], "caution": "The crystal's structure or ground state is in some doubt; see the notes after the results.", "structure": {"cell": {"a": 8.806, "b": 5.384, "c": 4.696}, "sites": [["Fe", "2a", 0, 0, 0], ["Fe", "2e", 0.25, 0, 0.328], ["Fe", "2f", 0.25, 0.5, 0.3192], ["Rh", "2b", 0, 0.5, 0], ["Pd", "4h", 0, 0.2481, 0.5], ["Pd", "4k", 0.25, 0.2495, 0.8353]], "relaxed_in": "r²SCAN", "starting_structure": "a calculated one from the Alexandria database"}, "values": {"filled_shells": {"Fe 3d": {"electrons_per_atom": 6.5, "centre_eV": -3.31, "lower_mark_eV": -5.3, "upper_mark_eV": -0.8}, "Rh 4d": {"electrons_per_atom": 8.4, "centre_eV": -2.55, "lower_mark_eV": -5.2, "upper_mark_eV": -0.7}, "Pd 4d": {"electrons_per_atom": 9.3, "centre_eV": -3.34, "lower_mark_eV": -5.3, "upper_mark_eV": -1.3}}, "states_at_the_fermi_level_per_eV_per_atom": 0.56, "mean_states_per_eV_per_atom_in_ranges_from_the_fermi_level": {"−1.5 to 0 eV": 1.03, "−0.3 to 0 eV": 0.75, "0 to 0.3 eV": 0.52, "0 to 1.5 eV": 0.83}, "shares_at_the_fermi_level_percent": {"Fe 3d": 35, "Pd 4d": 25, "Rh 4d": 20, "the rest": 20}, "states_at_the_fermi_level_per_eV_per_atom_of_its_element": {"Fe 3d": 0.52, "Rh 4d": 0.89, "Pd 4d": 0.28}}, "ground_state": {"method": "r²SCAN", "program": "our DFT code", "energy_above_hull_meV_per_atom": 84, "magnetic_order": "ferromagnetic"}, "notes_on_the_results": {"notes": ["Within 1.5 eV of the Fermi level the density of states, per eV and atom and averaged over about 0.1 eV, is highest (1.52) at the lower end of that range. Within 1.5 eV of the Fermi level it is lowest (0.50) at +0.25 eV.", "The remaining notes are on the crystal's structure and ground state.", "The ground state leaves out spin–orbit coupling, which is strong on Rh, and can change or remove the moments, and with them the order and any gap."]}, "run_times": {"this_property": ["Our DFT code, r²SCAN single point with density of states (16 atoms, 224 k-points, 1,344-point k-mesh for the density of states, spin-polarised): 2.8 min on 16 vCPUs (Intel Xeon)."]}}